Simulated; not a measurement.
{"fragment": "SiH3N(CH3)2", "formula": "SiC2H9N", "covered_by": "(Cp)*, 3 in the cell, or 1.9 a nm²", "abbreviations": {"Cp": "cyclopentadienyl, C5H5"}, "face": "CoSi(100)", "about": "Part of a network of reactions for the thermal atomic layer deposition of CoSi on itself. The slab was cut from the crystal at rev-vdW-DF2's lattice (a = 4.419 Å), and is 7.5 Å thick, with its lowest 50% of atoms held and Co and Si outermost. In rev-vdW-DF2 it had the lowest surface energy, by only 1 to 3%, of 29 endings of 6 low-index faces that aren't polar, each in its smallest cell, at chemical potentials midway between those of the film's equilibria with its two neighbouring solids. In rev-vdW-DF2's tests of this slab with Cl, CO and an adatom, a finer k-mesh than the energies' moved an energy of adsorption by up to 0.008 eV (0.5%), a wider cell (where the site was the same) by 0.005 eV (0.3%), and more held layers by 0.01 eV (0.7%), where the percentages are of those energies' mean size. The clean slab has no moment in rev-vdW-DF2, but r²SCAN+rVV10 has a magnetic state that is 20 meV an atom lower, which isn't used.", "method": "Plane-wave PAW DFT in our DFT code. rev-vdW-DF2 made the structures and vibrations, from starts that learned potentials proposed, and r²SCAN+rVV10, optB88-vdW and RPBE are single points on those structures. optB88-vdW is close kin to rev-vdW-DF2, so their agreement shows little. RPBE has no dispersion, so it binds large fragments too weakly, to the slab and to each other. A star marks what is adsorbed. Energies are electronic, with no zero-point energy unless they say so. PET-MAD ran with D3 dispersion. The slab is Co64Si64, with its lowest 64 atoms held, in a cell of 1.56 nm² by 27.5 Å, with a dipole correction. Its k-mesh is 2×2 shifted for structures and 2×2 shifted for energies, which are extrapolated from a Gaussian smearing of 0.2 eV. Each energy had a search for lower electronic states. rev-vdW-DF2's also tested for a magnet, and the other methods have spin only where it found one. In a bond or a structure the slab's atoms are marked (s) and the layer's (l), and z is from the slab's highest atom under the layer alone. Atoms count as bonded within 1.22 times the sum of their covalent radii plus 0.1 Å, and hollows of different stacking aren't told apart. Wavenumbers are with the slab held still, so by the reduced mass the stretch of a bond to one of its atoms is too low, by up to about half where that atom is much the lighter. The layer is held still too, so the stretch of a heavy atom's bond to one of its light atoms can be several times too low. The layer's copies are spectators, and whatever the equation names is added to them. Every structure has that same count, which stay whole on the slab but are arranged anew, and its energy is taken against the layer alone, as its own search arranged it, which needn't be the lowest way. What is added can squeeze the spectators into the rest of a small cell, which can cost more than on a wide face at this coverage. Only a metal atom that is added, bare or in a complex, may bond to spectators, and not if one of its ligands is their like. Any other bond to one counts as another species, and so as another step. Whether such a layer would form, or last at a process's temperature, isn't tested here.", "the_layer_alone_in_rev-vdW-DF2": {"copies_by_their_bonds": {"C to 1 Co (×2); C to 1 Si": 3}}, "known_errors": ["Against 9 binding energies of H, O and small molecules on Ru, Rh and Ir, derived from measurements, the mean absolute error was 0.33 eV (29% of the mean size) in rev-vdW-DF2, 0.49 (43%) in r²SCAN+rVV10, 0.33 (29%) in optB88-vdW and 0.29 (25%) in RPBE. In rev-vdW-DF2, all of them were too strong. RPBE's error is mostly that of NH₃ and two alkanes, which it binds too weakly or not at all. In rev-vdW-DF2, 7 differences between them of over 0.2 eV (0.61 on average) were 25% off, and 100% had the right sign. So rev-vdW-DF2 missed our pass mark (0.2 eV and 25%, with differences under 50% off and 85% right in sign). Trends between faces are barely tested. No measured case had a halogen, a precursor or a large ligand, or was on Mo or a compound.", "That check is of clean faces. Among spectators only two values were checked, water's binding among O on Ru and CO's barrier to burning among O on Rh (with 0.44 of a layer, against the measured 0.5), and the mean absolute error was 0.18 eV (20% of the mean size) in rev-vdW-DF2, 0.33 (37%) in r²SCAN+rVV10, 0.18 (21%) in optB88-vdW and 0.27 (30%) in RPBE. These are too few for a pass.", "A lower arrangement may exist. A fragment that is no step's reactant has seldom had such a start.", "Of 161 random states and tops on covered faces, a search twice as long from another seed found one lower by over 0.1 eV for 29 (18%), by 1.12 eV at most, and only a higher one for 25. It found one for 1 of the 2 that had none.", "In 14 random cases with no spin in the narrower cells, VASP's r²SCAN+rVV10 gave the saddles' heights over their two ends within 0.008 eV of this program's on average (1.0% of their mean size), and 0.04 eV at worst."], "search": "The learned potential PET-MAD relaxed 56 starts, and then 48 changes to the lowest. The starts brought the free molecule down onto the layer or into a hole in it, or took its poses from the clean face, so a lower form may lie behind a barrier. Some were set aside, as it broke up (12 starts). Another learned potential relaxed the lowest again. DFT relaxed 4 of the proposed structures.", "reaction": "SiH3N(CH3)2(g) → SiH3N(CH3)2*", "its_energy_eV": {"covered": {"rev-vdW-DF2": -1.88, "r²SCAN+rVV10": -2.15, "optB88-vdW": -1.83, "RPBE": -0.42, "range": "1.73 eV, 110% of their mean size (0.32 eV without RPBE)", "signs": "agree"}, "clean": {"rev-vdW-DF2": -2.05, "r²SCAN+rVV10": -2.34, "optB88-vdW": -1.97, "RPBE": -0.81}}, "rise_from_the_clean_face_eV": {"rev-vdW-DF2": 0.17, "r²SCAN+rVV10": 0.19, "optB88-vdW": 0.14, "RPBE": 0.39, "range": "0.25 eV, 112% of their mean size (0.05 eV without RPBE)", "signs": "agree"}, "entrance": "PET-MAD pressed the molecule through the layer onto the slab and lifted it off in several ways, and DFT relaxed only the highest point of the lowest one or two, with the height of its centre held and springs that keep its bonds from stretching far, which can raise it. A point whose layer then moved by over 0.8 Å is passed over, so the easiest way in may be lower. It lay 1.9 Å from the slab, and at -0.55 eV against the free molecule in rev-vdW-DF2. So no clear barrier over the gas was seen, but the potential may hide one further in.", "in_rev-vdW-DF2": {"bonded": "N to 1 Si; Si to 1 Co and 1 Si; H to 1 Co", "bonded_on_the_clean_face": "N to 1 Si; Si to 1 Co and 1 Si; H to 1 Co", "bonds_to_the_slab_Å": {"N5–Si(s)": [2.0], "Si10–Co(s)": [2.2], "Si10–Si(s)": [2.79], "H11–Co(s)": [1.51]}, "own_bonds_Å": {"C1–N5": 1.48, "N5–C6": 1.48, "N5–Si10": 1.88, "Si10–H11": 1.81, "Si10–H12": 1.5, "Si10–H13": 1.5}, "bader_charge_e": -0.17, "bader_charges_e": {"C1": 0.28, "N5": -1.49, "C6": 0.29, "Si10": 2.21}, "work_function_eV": {"the_layer_alone": 4.33, "with_it": 4.01}, "wavenumbers_cm-1": "51 85 122 182 201 231 253 299 305 314 354 445 505 559 735 785 846 899 927 1022 1070 1120 1141 1216 1375 1405 1413 1420 1434 1440 1858 2086 2089 2872 2925 2956 3000 3024 3036", "to_the_nearest_spectators_Å": ["H8–H(l) 2.11", "H2–H(l) 2.12", "H3–H(l) 3.26"], "structure_Å": "C1 0.00 0.00 2.55; H2 0.79 0.65 2.15; H3 -0.99 0.41 2.26; H4 0.08 -0.03 3.65; N5 0.15 -1.36 1.99; C6 -0.84 -2.27 2.59; H7 -0.65 -2.37 3.67; H8 -1.84 -1.86 2.43; H9 -0.78 -3.26 2.11; Si10 1.92 -2.01 2.05; H11 3.41 -2.47 1.12; H12 2.60 -0.92 2.82; H13 1.77 -3.16 3.01; Si(s) 0.18 -1.31 -0.01; Co(s) 2.46 -2.38 -0.05; H(l) -3.20 -3.47 2.42; H(l) 1.32 2.70 2.10; H(l) -2.89 3.06 2.38"}, "notes": ["Some of the clean face's values are from a cell of another width."], "doubts": ["Some of these results are doubtful; see the notes after them."], "notes_on_the_results": {"doubts": ["On PET-MAD 12 of 56 starts of SiH3N(CH3)2* broke up, so it may split where it reaches the slab, as most of those starts put it in a ready hole in the layer. Its state is only the lowest that stayed whole.", "In rev-vdW-DF2 2 of 5 starts of SiH3N(CH3)2* on the clean face didn't stay as they were. The lowest of those became SiH2N(CH3)2* + H*, 0.10 eV below the given state, which may be short-lived.", "On PET-MAD 37 of 112 starts of SiH3N(CH3)2* on the clean face broke up, so it may split as it lands. Its state is only the lowest that stayed whole."]}, "run_times": ["a search for a fragment's layers with the learned potential PET-MAD (228 atoms): 5,561 s on 16 vCPUs (AMD EPYC).", "anneals by molecular dynamics, and relaxations with a learned potential, and not DFT (158 atoms): 165 s on one shared H100.", "relaxations with a learned potential, and not DFT, 2 runs (158 to 171 atoms): 2 s each on one shared H100.", "rev-vdW-DF2 relaxation of a slab in our DFT code, 8 runs (158 to 171 atoms): 248 to 1,126 s each on 16 vCPUs (AMD EPYC, Intel Xeon).", "rev-vdW-DF2 single point on a slab in our DFT code, with a search for lower electronic states, 5 runs (158 to 171 atoms): 54 to 3,069 s each on 16 vCPUs (AMD EPYC).", "a search for a fragment's poses with the learned potential PET-MAD (141 atoms): 1,476 s on 16 vCPUs (AMD EPYC).", "a search for a fragment's poses among spectators with the learned potential PET-MAD (171 atoms): 2,974 s on 16 vCPUs (Intel Xeon).", "r²SCAN+rVV10 single point on a slab in our DFT code, with a search for lower electronic states, 3 runs (158 to 171 atoms): 270 to 722 s each on 16 vCPUs (AMD EPYC, Intel Xeon).", "optB88-vdW single point on a slab in our DFT code, with a search for lower electronic states, 3 runs (158 to 171 atoms): 80 to 112 s each on 16 vCPUs (AMD EPYC, Intel Xeon).", "RPBE single point on a slab in our DFT code, with a search for lower electronic states, 3 runs (158 to 171 atoms): 45 to 104 s each on 16 vCPUs (AMD EPYC, Intel Xeon).", "rev-vdW-DF2 force constants of an adsorbate by finite differences in our DFT code, 3 runs (171 atoms): 745 to 2,033 s each on 16 vCPUs (AMD EPYC, Intel Xeon).", "rev-vdW-DF2 relaxation with a molecule's height held in our DFT code, with the learned potential PET-MAD choosing the steps, 2 runs (171 atoms): 261 to 848 s each on 16 vCPUs (AMD EPYC, Intel Xeon)."]}